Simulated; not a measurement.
{"formula": "ZrMoO5", "space_group": "C2/c", "property": "large polarons", "method": {"name": "r²SCAN, by Fröhlich's model and Feynman's solution of it, from the band masses, the Born charges and the vibrations at Γ", "program": "dft", "known_error": "In our tests on six simple semiconductors and halides, the electrons' coupling lay within 20% of the value that follows from measurements in five (listed by Devreese, arXiv:cond-mat/0004497) and was half of it in CuCl (whose measured phonon we took from memory), and holes, edges of d or f bands and compounds of Pb, Bi or Po weren't tested."}, "notes": ["Masses are in electron masses, at the polar phonons' energy from each band edge, and α is the Fröhlich coupling. The model leaves out short-range forces, which can trap a carrier whatever its α.", "Here k is in the reciprocal vectors of the cell that is given.", "The remaining notes are on the crystal's structure and ground state.", "The gap in r²SCAN is typically 20 to 30% too narrow, by our tests."], "values": {"electron_frohlich_coupling": 4.85, "electron_polaron_binding_meV": 270, "electron_polaron_mass_m_e": null, "hole_frohlich_coupling": 6.76, "hole_polaron_binding_meV": null, "hole_polaron_mass_m_e": null, "mean_longitudinal_polar_phonon_meV": 51}, "structure": {"cell": {"a": 8.261, "b": 8.178, "c": 7.812, "beta": 119.01}, "sites": [["Zr", "4a", 0, 0, 0], ["Mo", "4e", 0, 0.385, 0.25], ["O", "4e", 0, 0.9515, 0.25], ["O", "8f", -0.0128, 0.2568, 0.062], ["O", "8f", 0.2016, 0.5059, 0.3435]], "relaxed_in": "r²SCAN", "starting_structure": "a calculated one from the Alexandria database"}, "ground_state": {"method": "r²SCAN", "program": "dft", "energy_above_hull_meV_per_atom": 88, "magnetic_order": "none"}, "notes_on_the_results": {"notes": ["ε∞ is 3.78 and ε₀ is too large to be sure of, and 1/ε∞ − 1/ε₀, as a mean over directions, is 0.244. The longitudinal polar modes that screen most lie between 13 and 120 meV. One mean stands for them only roughly.", "Electrons, at Γ: the conductivity mass is 1.2, and α uses ⟨√m⟩² = 1.3. Summed over the polar modes, α is 4.85, and with a mean phonon of 52 meV the length √(ħ/2mω) is 7.6 Å. The polaron is bound by 270 meV, and its mass is 5.3. With the band's anisotropy, the coupling adds to the polaron's mass, to first order, as α = 5.63 would in a round band. By direction and band, the masses run from about 0.66 to 2.4 or more, so one mass stands for them only roughly. The polaron's mass counts as no value, since at so strong a coupling it rises steeply with any error in α, and the carrier may trap itself. Another valley at the zone-boundary point k = (0, 1, 0), 0.15 eV further from the gap, is left out.", "Holes, at the zone-boundary point k = (0, 1, 0): the conductivity mass is 0.63, and α uses ⟨√m⟩² = 2.1. Summed over the polar modes, α is 6.76, and with a mean phonon of 47 meV the length √(ħ/2mω) is 6.3 Å. The polaron is bound by 363 meV, and its mass is 49. With the band's anisotropy, the coupling adds to the polaron's mass, to first order, as α = 13.34 would in a round band. By direction and band, the masses run from about 0.21 to 34 or more, so one mass stands for them only roughly. The polaron's binding and mass count as no value, since so strongly coupled a carrier may well trap itself and hop, which a large polaron's model doesn't describe. The conductivity mass and the polaron's mass are unsure, since they depend on how the band is interpolated and averaged between the calculated directions. At Γ the valence bands are within 0.04 eV of this edge, which a parabola with that conductivity mass wouldn't be, so the holes' values are rough.", "Each band within 0.12 eV of an edge is calculated out to 0.4 Å⁻¹ from it, and interpolated smoothly between the calculated directions. The conductivity mass is from the carriers' mean squared speed in those bands, by Boltzmann's weights. Their kT is set to two fifths of the phonons' energy, so that a parabolic band's current would be carried at that energy.", "For the coupling and the range of masses, a band is taken as a parabola in each direction, which understates α and the polaron's mass where it flattens further out. Where it doesn't reach the phonons' energy, the parabola is fitted where it comes nearest to that, and is rough. In the coupling, a split-off band counts by its Boltzmann factor at 300 K, or is left out if it's over 0.04 eV away and flat in some direction. A polaron's mass is the conductivity mass times the factor that Feynman's whole solution gives for the ellipsoid that best fits its band."]}, "run_times": {"this_property": ["r²SCAN DFPT Γ-point phonons, permittivity and Born charges with their ground state (14 atoms, 64 k-points, further k-points of its own for the field's response): 45 s on 16 vCPUs (AMD EPYC).", "r²SCAN single point with band energies, 2 runs (14 atoms, 45 k-points, bands at 105 k-points): 8 to 10 s each on 16 vCPUs (AMD EPYC).", "r²SCAN single point with band energies, 6 runs (14 atoms, 45 k-points): from 6 s (bands at 22 k-points) to 65 s (bands at 169 k-points) on 4 vCPUs, summing to 1.9 min.", "Together these used 24 vCPU-minutes."]}}